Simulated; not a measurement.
{"step": "NH3* + O* → NH2* + OH*", "covered_by": "O*, 9 in the cell, or 8.0 a nm²", "face": "Mo(110)", "about": "Part of a network of reactions for the thermal atomic layer deposition of Mo on itself. The slab was cut from the crystal at rev-vdW-DF2's lattice (a = 3.149 Å), and is 6.7 Å thick, with its lowest 50% of atoms held. In rev-vdW-DF2's tests of this slab with Cl, CO and an adatom, a finer k-mesh than the energies' moved an energy of adsorption by up to 0.03 eV (1.5%), a wider cell (where the site was the same) by 0.02 eV (0.8%), and more held layers by 0.02 eV (0.9%), where the percentages are of those energies' mean size. ", "method": "Plane-wave PAW DFT in our DFT code. rev-vdW-DF2 made the structures and vibrations, from starts that learned potentials proposed, and r²SCAN+rVV10, optB88-vdW and RPBE are single points on those structures. optB88-vdW is close kin to rev-vdW-DF2, so their agreement shows little. RPBE has no dispersion, so it binds large fragments too weakly, to the slab and to each other. A star marks what is adsorbed. Energies are electronic, with no zero-point energy unless they say so. PET-MAD ran with D3 dispersion. The slab is Mo64, with its lowest 32 atoms held, in a cell of 1.12 nm² by 22.5 Å, with a dipole correction. Its k-mesh is 2×2 shifted for structures and 3×3 for energies, which are extrapolated from a Gaussian smearing of 0.2 eV. Each energy had a search for lower electronic states. rev-vdW-DF2's also tested for a magnet, and the other methods have spin only where it found one. In a bond or a structure the slab's atoms are marked (s) and the layer's (l), and z is from the slab's highest atom under the layer alone. Atoms count as bonded within 1.22 times the sum of their covalent radii plus 0.1 Å, and hollows of different stacking aren't told apart. Wavenumbers are with the slab held still, so by the reduced mass the stretch of a bond to one of its atoms is too low, by up to about half where that atom is much the lighter. The layer is held still too, so the stretch of a heavy atom's bond to one of its light atoms can be several times too low. The layer's copies are spectators, and whatever the equation names is added to them. Every structure has that same count, which stay whole on the slab but are arranged anew, and its energy is taken against the layer alone, as its own search arranged it, which needn't be the lowest way. What is added can squeeze the spectators into the rest of a small cell, which can cost more than on a wide face at this coverage. Only a metal atom that is added, bare or in a complex, may bond to spectators, and not if one of its ligands is their like. Any other bond to one counts as another species, and so as another step. Whether such a layer would form, or last at a process's temperature, isn't tested here. Each reactant and product is at its lowest found, in a cell of its own with the whole layer.", "the_layer_alone_in_rev-vdW-DF2": {"copies_by_their_bonds": {"O to 3 Mo": 9}}, "search": "The learned potential PET-MAD began 18 scans and 40 guesses with the bonds half made, tried tops in 64 further arrangements of the spectators, and refined the lowest. DFT tried 3 of its lowest paths, and a lower one may exist. Moves between sites, of the spectators too, are taken to be faster than the step.", "known_errors": ["Against 15 barriers of small molecules on Ru, Rh, Ir and NiAl, derived from measurements (three are those of functionals that match molecular beams, one of them RPBE), the mean absolute error was 0.41 eV (46% of the mean size) in rev-vdW-DF2, 0.50 (55%) in r²SCAN+rVV10, 0.35 (39%) in optB88-vdW and 0.16 (18%) in RPBE. On average rev-vdW-DF2 put the 7 from the gas 0.56 eV (77%) too low, the 5 splittings on the surface 0.29 eV (31%) too low and the 3 recombinations 0.28 eV (22%) too high. In rev-vdW-DF2, 29 differences between them of over 0.2 eV (0.87 on average) were 58% off, and 86% had the right sign. So rev-vdW-DF2 missed our pass mark (0.2 eV and 25%, with differences under 50% off and 85% right in sign). RPBE met it. Trends between faces are barely tested. No measured case had a halogen, a precursor or a large ligand, or was on Mo or a silicide.", "That check is of clean faces. Among spectators only two values were checked, water's binding among O on Ru and CO's barrier to burning among O on Rh (with 0.44 of a layer, against the measured 0.5), and the mean absolute error was 0.18 eV (20% of the mean size) in rev-vdW-DF2, 0.33 (37%) in r²SCAN+rVV10, 0.18 (21%) in optB88-vdW and 0.27 (30%) in RPBE. These are too few for a pass.", "A lower arrangement may exist. A fragment that is no step's reactant has seldom had such a start.", "Of 161 random states and tops on covered faces, a search twice as long from another seed found one lower by over 0.1 eV for 29 (18%), by 1.12 eV at most, and only a higher one for 25. It found one for 1 of the 2 that had none.", "In 14 random cases with no spin in the narrower cells, VASP's r²SCAN+rVV10 gave the saddles' heights over their two ends within 0.008 eV of this program's on average (1.0% of their mean size), and 0.04 eV at worst."], "outcome": "The top is a saddle that was converged on DFT's forces, with a negative curvature along its mode. DFT relaxations from its two sides gave the structures before and after it. Those could stop at 0.05 eV/Å, so either may be a shelf and no true minimum.", "top_above_the_reactants_eV": {"covered": {"rev-vdW-DF2": 1.04, "r²SCAN+rVV10": 1.05, "optB88-vdW": 1.11, "RPBE": 1.17, "range": "0.13 eV, 12% of their mean size (0.07 eV without RPBE)"}, "clean": {"rev-vdW-DF2": 0.94, "r²SCAN+rVV10": 0.95, "optB88-vdW": 0.94, "RPBE": 1.04}}, "top_above_the_products_eV": {"covered": {"rev-vdW-DF2": 0.75, "r²SCAN+rVV10": 0.81, "optB88-vdW": 0.77, "RPBE": 0.69, "range": "0.12 eV, 16% of their mean size (0.06 eV without RPBE)"}, "clean": {"rev-vdW-DF2": 0.66, "r²SCAN+rVV10": 0.69, "optB88-vdW": 0.64, "RPBE": 0.58}}, "reaction_energy_eV": {"covered": {"rev-vdW-DF2": 0.29, "r²SCAN+rVV10": 0.25, "optB88-vdW": 0.34, "RPBE": 0.48, "range": "0.23 eV, 68% of their mean size (0.09 eV without RPBE)", "signs": "agree"}, "clean": {"rev-vdW-DF2": 0.29, "r²SCAN+rVV10": 0.26, "optB88-vdW": 0.3, "RPBE": 0.46}}, "rise_of_the_top_from_the_clean_face_eV": {"rev-vdW-DF2": 0.53, "r²SCAN+rVV10": 0.54, "optB88-vdW": 0.61, "RPBE": 0.74, "range": "0.21 eV, 35% of their mean size (0.08 eV without RPBE)", "signs": "agree"}, "rates": {"about": "By transition-state theory, at kT/h over the highest in free energy of the top and the two sides, with no tunnelling, diffusion or count of equivalent paths. Where two fragments meet, a constant is per site, and is to be multiplied by both coverages. The adsorbate's atoms vibrate harmonically on a rigid slab, with imaginary modes and those under 50 cm⁻¹ raised to that, which understates the entropy of what is loosely bound. They leave out the layer's own vibrations and the entropy of its arrangements.", "°C": [200, 300, 400], "forward": {"rev-vdW-DF2_zero_point_change_to_the_top_eV": -0.16, "rev-vdW-DF2_prefactor_over_the_top_at_300_°C_per_s": "2.4e+12", "log10_rate_constant_per_s": {"rev-vdW-DF2": [2.9, 4.6, 5.8], "r²SCAN+rVV10": [2.8, 4.5, 5.7], "optB88-vdW": [2.2, 4.0, 5.3], "RPBE": [1.6, 3.5, 4.8], "range": [1.3, 1.1, 1.0], "range_without_RPBE": [0.7, 0.6, 0.5]}}, "backward": {"rev-vdW-DF2_zero_point_change_to_the_top_eV": -0.11, "rev-vdW-DF2_prefactor_over_the_top_at_300_°C_per_s": "7.9e+12", "log10_rate_constant_per_s": {"rev-vdW-DF2": [6.1, 7.3, 8.2], "r²SCAN+rVV10": [5.5, 6.8, 7.7], "optB88-vdW": [5.9, 7.1, 8.0], "RPBE": [6.7, 7.8, 8.6], "range": [1.2, 1.0, 0.9], "range_without_RPBE": [0.6, 0.5, 0.5]}}}, "in_rev-vdW-DF2": {"apart": {"NH3*": "N to 1 Mo", "O*": "O to 3 Mo", "NH2*": "N to 2 Mo", "OH*": "O to 3 Mo"}, "along_the_path": {"before": {"eV_against_the_top_on_the_structures_mesh": -0.94, "parting_N1–H3_Å": 1.03, "forming_H3–O5_Å": 2.65, "bonded": "N to 1 Mo; O to 3 Mo"}, "top": {"eV_against_the_top_on_the_structures_mesh": 0.0, "parting_N1–H3_Å": 1.41, "forming_H3–O5_Å": 1.21, "bonded": "N to 2 Mo; H to 1 Mo; O to 3 Mo"}, "after": {"eV_against_the_top_on_the_structures_mesh": -0.77, "parting_N1–H3_Å": 2.85, "forming_H3–O5_Å": 0.98, "bonded": "N to 2 Mo; O to 3 Mo"}}, "at_the_top": {"bonds_to_the_slab_Å": {"N1–Mo(s)": [2.29, 2.42], "H3–Mo(s)": [2.11], "O5–Mo(s)": [2.09, 2.17, 2.22]}, "own_bonds_Å": {"N1–H2": 1.03, "N1–H4": 1.03, "H3–O5": 1.21}, "bader_charge_e": -1.0, "bader_charges_e": {"N1": -1.18, "H2": 0.38, "H3": 0.53, "H4": 0.38, "O5": -1.1}, "work_function_eV": {"the_layer_alone": 5.43, "with_it": 5.11}, "wavenumbers_cm-1": "1349i 186 212 326 385 496 537 567 689 753 1320 1489 1559 3325 3418", "to_the_nearest_spectators_Å": ["N1–O(l) 2.78", "O5–O(l) 2.82", "N1–O(l) 3.12"], "structure_Å": "N1 0.00 0.00 1.76; H2 0.82 0.13 2.36; H3 -0.76 1.18 1.82; H4 -0.64 -0.65 2.22; O5 -1.36 2.06 1.25; Mo(s) 0.74 -1.25 -0.18; Mo(s) -0.07 1.23 -0.17; Mo(s) -2.78 1.21 -0.13; Mo(s) -1.20 3.83 -0.08; O(l) 1.35 2.30 0.97; O(l) -4.16 2.14 1.01; O(l) 2.05 -2.23 1.01"}}, "run_times": ["a search for a fragment's layers with the learned potential PET-MAD (89 atoms): 1,288 s on 16 vCPUs (AMD EPYC).", "anneals by molecular dynamics, and relaxations with a learned potential, and not DFT (73 atoms): 126 s on one shared H100.", "relaxations with a learned potential, and not DFT (73 atoms): 1 s on one shared H100.", "rev-vdW-DF2 relaxation of a slab in our DFT code, 5 runs (73 atoms): 36 to 62 s each on 16 vCPUs (AMD EPYC, Intel Xeon).", "rev-vdW-DF2 single point on a slab in our DFT code, with a search for lower electronic states, 3 runs (73 to 78 atoms): 18 to 285 s each on 16 vCPUs (AMD EPYC).", "a search for a fragment's poses with the learned potential PET-MAD (68 atoms): 48 s on 16 vCPUs (AMD EPYC).", "a search for a step's saddles with the learned potential PET-MAD, 2 runs (69 to 78 atoms): 311 to 322 s each on 16 vCPUs (AMD EPYC).", "a search for a fragment's poses among spectators with the learned potential PET-MAD (77 atoms): 114 s on 16 vCPUs (AMD EPYC).", "rev-vdW-DF2 search for a saddle and its ends in our DFT code, with the learned potential PET-MAD choosing the steps (78 atoms): 483 s on 16 vCPUs (AMD EPYC).", "r²SCAN+rVV10 single point on a slab in our DFT code, with a search for lower electronic states, 2 runs (73 to 78 atoms): 95 to 117 s each on 16 vCPUs (AMD EPYC).", "optB88-vdW single point on a slab in our DFT code, with a search for lower electronic states, 2 runs (73 to 78 atoms): 36 to 63 s each on 16 vCPUs (AMD EPYC).", "RPBE single point on a slab in our DFT code, with a search for lower electronic states, 2 runs (73 to 78 atoms): 32 to 41 s each on 16 vCPUs (AMD EPYC).", "rev-vdW-DF2 force constants of an adsorbate by finite differences in our DFT code (78 atoms): 402 s on 16 vCPUs (AMD EPYC)."]}